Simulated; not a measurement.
{"formula": "NbPd3", "space_group": "Pmmn", "property": "Bader charges", "method": {"name": "r²SCAN, with Bader's analysis of the density", "program": "our DFT code", "known_error": "In our tests on over 100 crystals, our DFT code's and VASP's mean charges of an element differed by 0.01 e in the median, and by about 0.3 e at most, in perchlorates, where our DFT code's match a calculation with all the electrons."}, "notes": ["Sites are numbered by element in the order of the structure's list, and are given only where an element's atoms differ by 0.05 e or more.", "A Bader charge is not an oxidation state: in a salt it's usually smaller, and in an alloy it also counts how the atoms share the space.", "Our own script averages the atoms' charges, and gives any maximum of the density on a bond between two like atoms of a non-metal or metalloid to those atoms.", "Electrons between the atoms, as in an electride, count as an atom's unless the density has a maximum there."], "structure": {"origin_choice": 2, "cell": {"a": 5.512, "b": 13.667, "c": 4.868}, "sites": [["Nb", "2a", 0.25, 0.25, 0.0126], ["Nb", "4e", 0.25, 0.5855, 0.664], ["Pd", "2b", 0.25, 0.75, 0.9767], ["Pd", "4e", 0.25, 0.0842, 0.3409], ["Pd", "4f", 0.0017, 0.25, 0.5121], ["Pd", "8g", 0.0012, 0.0827, 0.8381]], "relaxed_in": "r²SCAN", "starting_structure": "a calculated one from the Materials Project"}, "values": {"mean_charges_e": {"Nb": 1.5, "Pd": -0.5}, "charges_of_unlike_sites_e": {"Pd1": -0.55, "Pd2": -0.5, "Pd3": -0.49, "Pd4": -0.49}, "mean_basin_volumes_Å3": {"Nb": 12.9, "Pd": 16.1}}, "ground_state": {"method": "r²SCAN", "program": "our DFT code", "energy_above_hull_meV_per_atom": 0, "magnetic_order": "none"}, "run_times": {"this_property": ["Our DFT code, r²SCAN single point with Bader charges (24 atoms, 252 k-points): 33 s on 16 vCPUs (AMD EPYC)."]}}